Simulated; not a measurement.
{"formula": "Cs2Rb3H5", "space_group": "C2/m", "property": "effective masses", "method": {"name": "r²SCAN+rVV10 without spin–orbit coupling or phonons, as the bare bands' conductivity masses, averaged over each edge's carriers at 300 K", "program": "The DFT code and BoltzTraP2 26.3.1", "known_error": "In our tests against HSE06 with spin–orbit coupling, r²SCAN's mean masses were 8% off for the electrons of 12 semiconductors and 13% off for the holes of nine, which were mostly too light."}, "notes": ["A carrier's mass is the harmonic mean over directions.", "The distance to the next band is the least at one k-point, among the states within 0.1 eV of the edge.", "Coordinates of k are in the reciprocal axes of the conventional cell.", "The remaining notes are on the crystal's structure and ground state.", "The gap in r²SCAN+rVV10 is typically 20 to 30% too narrow, by our tests."], "structure": {"cell": {"a": 15.193, "b": 4.232, "c": 10.94, "beta": 125.78}, "sites": [["Cs", "4i", 0.1761, 0, 0.7713], ["Rb", "2a", 0, 0, 0], ["Rb", "4i", 0.3877, 0, 0.6233], ["H", "2d", 0, 0.5, 0.5], ["H", "4i", 0.2004, 0, 0.3089], ["H", "4i", 0.4059, 0, 0.0871]], "relaxed_in": "r²SCAN+rVV10", "starting_structure": "a calculated one from the Alexandria database"}, "values": {"electron_mass_mₑ": 0.55, "electron_masses_by_direction_mₑ": {"along [10−1]": 0.51, "at 22° from [101]": 0.56, "along b": 0.59}, "electron_density_of_states_mass_mₑ": 0.84, "effective_density_of_conduction_states_at_300_K_per_cm3": 1.9e+19, "conduction_bottom_at": "zone-boundary point k = (0, 0, 0.5)", "distance_to_the_next_conduction_band_eV": 0.67, "hole_mass_mₑ": 1.4, "hole_masses_by_direction_mₑ": {"at 17° from c": 0.89, "at 17° from the normal to the bc plane": 1.4, "along b": 2.9}, "hole_density_of_states_mass_mₑ": 1.9, "effective_density_of_valence_states_at_300_K_per_cm3": 6.7e+19, "valence_top_at": "zone-boundary point k = (1, 0, −0.5)", "distance_to_the_next_valence_band_eV": 0.21}, "ground_state": {"method": "r²SCAN+rVV10", "program": "dft", "energy_above_hull_meV_per_atom": 27, "magnetic_order": "none"}, "notes_on_the_results": {"notes": ["The conduction band comes within 0.02 eV of its bottom at the zone-boundary point k = (1, 0, −0.5) too."]}, "run_times": {"this_property": ["r²SCAN+rVV10 single point with band energies, 5 runs (10 atoms, 40 k-points): from 5 s (bands at 260 k-points) to 15 s (bands at 320 k-points) on 16 vCPUs, summing to 48 s.", "BoltzTraP2, band interpolation and Boltzmann transport (10 atoms, 5 bands, 559 irreducible k-points): 7 s on 4 vCPUs (AMD EPYC).", "Together these used 13 vCPU-minutes."]}}